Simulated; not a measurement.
{"formula": "C18H4F10N2O", "space_group": "P1", "property": "band gap", "method": {"name": "HSE06, without phonons or spin–orbit coupling, but for the values that name the coupling", "program": "dft", "known_error": ""}, "notes": ["HSE06's band edges were sought on its k-mesh, at points where the ground state's bands lie at or near their edges, and where its own levels pointed to a narrower gap. So a place that symmetry doesn't fix is usually taken from those bands, and is only rough.", "Coordinates of k are in the reciprocal axes of the conventional cell."], "structure": {"cell": {"a": 4.608, "b": 6.406, "c": 13.433, "alpha": 76.92, "beta": 87.41, "gamma": 85.91}, "sites": [["C", "1a", 0, 0, 0], ["C", "1a", -0.0028, 0.4945, 0.7514], ["C", "1a", 0.0604, 0.7882, 0.9963], ["C", "1a", 0.0936, 0.2525, 0.2739], ["C", "1a", 0.1109, 0.6593, 0.6778], ["C", "1a", 0.1346, 0.5255, 0.3655], ["C", "1a", 0.2278, 0.4372, 0.2818], ["C", "1a", 0.2689, 0.6892, 0.9368], ["C", "1a", 0.4951, 0.7077, 0.1856], ["C", "1a", 0.6365, 0.7476, 0.8067], ["C", "1a", 0.7115, 0.7911, 0.1115], ["C", "1a", 0.7573, 0.9098, 0.7303], ["C", "1a", 0.7757, 0.0023, 0.0736], ["C", "1a", 0.7631, 0.5386, 0.8133], ["C", "1a", 0.7915, 0.2546, 0.4231], ["C", "1a", 0.879, 0.1623, 0.342], ["C", "1a", 0.9213, 0.4362, 0.4349], ["C", "1a", 0.9903, 0.8675, 0.6677], ["H", "1a", 0.111, 0.1321, 0.9539], ["H", "1a", 0.2869, 0.5141, 0.9544], ["H", "1a", 0.3703, 0.8301, 0.2168], ["H", "1a", 0.6715, 0.1392, 0.0982], ["O", "1a", 0.8849, 0.6591, 0.0642], ["N", "1a", 0.42, 0.8143, 0.868], ["N", "1a", 0.4444, 0.5066, 0.2096], ["F", "1a", 0.1033, 0.0256, 0.5984], ["F", "1a", 0.1194, 0.2964, 0.7636], ["F", "1a", 0.1686, 0.1634, 0.195], ["F", "1a", 0.2627, 0.6935, 0.384], ["F", "1a", 0.3352, 0.6182, 0.6184], ["F", "1a", 0.5853, 0.1698, 0.4892], ["F", "1a", 0.6463, 0.1103, 0.7175], ["F", "1a", 0.6627, 0.3745, 0.8835], ["F", "1a", 0.7493, -0.0082, 0.3282], ["F", "1a", 0.8423, 0.5219, 0.5142]], "relaxed_in": "r²SCAN+rVV10", "starting_structure": "a measured one from the Crystallography Open Database"}, "values": {"band_gap_eV": 2.43, "gap_type": "indirect", "valence_top_at": "near k = (0.33, 0.28, −0.33)", "conduction_bottom_at": "zone-boundary point k = (0.5, 0, 0.5)", "least_direct_gap_eV": 2.46, "least_direct_gap_at": "zone-boundary point k = (0.5, 0, 0.5)", "band_gap_with_spin_orbit_eV": 2.43}, "ground_state": {"method": "r²SCAN+rVV10", "program": "dft", "energy_above_hull_meV_per_atom": 379, "band_gap_eV": 1.83, "magnetic_order": "none"}, "notes_on_the_results": {"notes": ["Spin–orbit coupling doesn't change the gap in r²SCAN on this structure, and so is taken not to change HSE06's.", "The remaining notes are on the crystal's structure and ground state.", "Its volume ends 8% smaller than in the measured structure from which it began. The calculation leaves out thermal and zero-point expansion."]}, "run_times": {"this_property": ["HSE06 single point with band energies (35 atoms, 30 k-points, bands at 7 k-points): 38 s on 16 vCPUs (AMD EPYC).", "r²SCAN single point, 2 runs (35 atoms): 9 s (30 k-points) and 22 s (120 k-points) on 16 vCPUs (AMD EPYC).", "r²SCAN single point with band energies, 3 runs (35 atoms, 30 k-points): from 10 s (bands at 15 k-points) to 51 s (bands at 52 k-points) on 16 vCPUs, summing to 83 s.", "r²SCAN+SOC single point with band energies (35 atoms, 30 k-points, with a search for the band edges over many further k-points): 1.8 min on 16 vCPUs (AMD EPYC).", "Together these used 69 vCPU-minutes.", "Of these, the runs added for a study of the band edges with spin–orbit coupling (methods run: r²SCAN, r²SCAN+SOC) used 59 vCPU-minutes.", "A calculation may also rest on runs that weren't added for it."]}}